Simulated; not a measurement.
{"film": "amorphous In–Sn oxide (In:Sn = 9:1)", "defect": "one H in an oxygen vacancy", "series": "Single H atoms in oxygen vacancies in amorphous In–Sn oxide (In:Sn = 9:1), from site to site", "method": "Plane-wave PAW DFT in our DFT code, at the one k-point (¼, ¼, ¼) and at the film's own fixed lattice. r²SCAN found the structures, with the middle of a smooth cutoff at 330 eV in the searches and then at 540 eV. HSE06, DD-PBE0 and HISS are single points at those structures, at 510 eV. DD-PBE0 has 1/ε∞ = 0.242 of exact exchange, by the film's calculated ε∞, and HISS is a double range-separated hybrid. An even number of electrons was relaxed without spin, and then tested for a lower magnetic state in r²SCAN, but in the hybrids only at saddles with a narrow gap. \"HSE06, relaxed\" is no single point, but has each structure converged again in HSE06. At each charge DFT relaxed starting structures about the site, and for a full shell that stayed there a learned potential proposed more. The lowest form at the site was taken, which needn't be the lowest in the cell. Where hops were searched, it then settled, step by step, into any lower minimum that it reaches with its electrons kept, either over less than 0.2 eV or, if that minimum is no hop away, by a way no higher than its lowest hop. Values are for the settled form unless they say otherwise. Only forms with the H on metal were searched, and a hydroxyl beside trapped electrons may lie lower, as one did by 1.1 eV in r²SCAN in a cell of amorphous SnO₂. Further electrons count as the defect's if a metal within 4.2 Å of the H has a good share of them, so their trap may be a new bond beside it. Some starts at −1 moved metals, an O or the H by 1 to 3 Å to make room for one, and how fast such a form arises is unknown. The learned potential followed up only the first round of those starts, and only where that gave a new or lower form. A formation energy has the Fermi level at the conduction edge, counts O from ½O₂ and H from ½H₂ at rest, and has Kumagai and Oba's correction for a charge's images. A level (q/q′) is the Fermi level at which those charges tie. Levels are counted from the same method's conduction edge in the perfect cell, with its atoms at rest, so a negative one is in the gap and a positive one in the band. That edge is at Γ, from a 2×2×2 mesh. Electrons that spread over more than a quarter of the atoms are the band's, and give no value. Atoms' shares and charges, lengths and harmonic wavenumbers are r²SCAN's. A free energy adds the ideal gas and three modes for each atom that comes or goes, and no other change in the film's vibrations or edges. To see whether the glass itself had relaxed, each full shell's form was undone, with any missing O put back in the best of up to 25 holes. A form one hop away wasn't, and may include such a gain. It's the end of one of the lowest few hops, and others may end lower. A metal counts as bonded to O and to H within 2.65 and 2.45 Å for In and 2.6 and 2.35 Å for Sn. A bond to O is broken or made if it passes that by 0.15 Å on both sides. Coordinates are in Å from the O, the vacant site, the H or the middle of two H.", "film's_making": "The film is modelled by 6 cubic and periodic cells of 153 atoms, with no surface and no hydrogen of their own. They're fully oxidised (In at +3, Sn at +4), so no cation dopes them, and they have no carriers. A learned potential cooled each from a melt, at 30 K/ps from 1,900 to 700 K, at no pressure. Its cations began mixed at random, and cells so small can't show whether they would separate. 6 more of this film's cells were dropped for beginning to crystallise. r²SCAN relaxed the cells to zero pressure, though a cube keeps a shear stress, mostly of 1 to 2 GPa, and aged them: it put a vacancy (neutral, and +2) or a proton at each O, or a hydride beside each metal atom, relaxed, undid that and relaxed again, and kept forms that were over 0.04 eV lower with no O–O or metal–metal bond. A wider search can still find lower ones. A sputtered or ALD film isn't made so, and its structure may differ.", "known_errors": "A random sample of defects was repeated, across some tens of amorphous oxides of In or Sn with various other cations. At the same structures, 34 r²SCAN levels differed in VASP by 0.03 eV, and 70 formation energies by 0.05 (root mean squares; 2 and 4% of the gap). From each method's conduction edge, 136 levels lay on average 0.53 eV higher in r²SCAN than in the RPA with G₀W₀'s edge, and 0.38 higher in HSE06 (20 and 14% of G₀W₀'s gap). DD-PBE0's and HISS's differed from the RPA's by 2 and 4% of it (root mean squares), though their gaps are 19 and 23% wider. None of those was a one-electron level, or that of a hydroxyl's own search. The following tests are of the same methods in amorphous In–Ga–Zn oxides, and not in this film. At 34 sites r²SCAN's search was repeated with twice the effort and another seed. Of their 60 forms, 49 kept their energy within 0.05 eV. Seven came out lower, by up to 0.4 eV (about 30% of r²SCAN's gap), and four higher, by up to 0.75. Forms in five compositions were relaxed again in cells eight times as large, in r²SCAN at the lower cutoff and with no new search. Some bare vacancies then gave their electrons to the band, and fell by 0.4 to 1.5 eV (30% of r²SCAN's gap or more), so the small cell can hold forms that a film wouldn't. They were all three neutral ones whose filled level lay within 0.3 eV of the conduction edge, three of 13 from there to 0.7, and seven of nine at +1 within 0.6, but none of 13 deeper forms. With electrons kept at the defect, 39 levels moved by 0.05 eV (root mean square; 4% of that gap), and 81 formation energies by 0.06, but 20 others, in which more than five atoms move over 0.5 Å, by 0.18 (15%). Those tests were made before starts that rearrange the film were added at −1. With about twice the starts, that form's energy then stayed within 0.05 eV at 11 of 16 sites, fell at two, by up to 0.7 eV (about half of r²SCAN's gap), and rose at three, by up to 0.5. In cells eight times as large, 20 forms with two electrons trapped beside one H were relaxed again too. Five of the nine whose filled level lay over r²SCAN's conduction edge or within 0.3 eV of it gave them to the band, but none of 11 deeper ones. With their electrons kept, their levels moved by 0.05 eV (root mean square; 3% of r²SCAN's gap).", "lab_check": "Nothing that this method gives for defects in this film has been checked against measurements. Against six measured amorphous oxides with Sn or Mg, HSE06's gaps were on average 31% too narrow, and HISS's and DD-PBE0's 12 and 15% off (root mean squares). What follows is of the same method in oxides of In, Ga and Zn alone. We found no measured thermodynamic level or formation energy of this defect in an amorphous film, so those and their trends with composition are unchecked. In crystalline ZnO, r²SCAN makes H on an O site a shallow donor, as is observed. Five of hydrogen's harmonic wavenumbers in crystalline ZnO and In₂O₃ were 5.3% from measured ones in r²SCAN (root mean square, with the stretches' anharmonicity taken out), which just misses our bar of 5%. This defect's two were 8% low and 5% high. HSE06's gap of amorphous InGaZnO₄ is 21% under measured ones, and DD-PBE0's and HISS's are 8 to 9% over.", "cell": {"atoms": "In54 Sn6 O93", "side_Å": 12.66, "film's_density_g/cm³": 6.94}, "site": "cell 1, site 117 (In2Sn), an O that was chosen at random, apart from its cell's others", "that_O_in_the_perfect_film": {"its_metals_(and_how_many_O_each_has)": "Sn at 2.01 Å (5 O), In at 2.14 Å (6 O), In at 2.23 Å (6 O)", "Bader_charge_e": -1.3, "electron's_potential_energy_over_the_mean_at_O_eV": 0.55, "atoms_within_3.5_Å_xyz": "O 0.00 0.00 0.00; Sn -0.09 -1.93 -0.52; In -1.04 0.87 1.66; In 0.69 1.93 -0.88; O 1.29 -2.03 1.01; O 2.11 1.52 0.87; In 2.68 -0.45 0.56; O -0.71 1.35 -2.43; O -2.80 0.47 0.46; O 2.11 0.59 -1.88; O -0.59 2.81 0.59; O -0.25 -1.62 -2.49; O -1.15 -1.08 2.59; In -2.59 1.15 -1.60; O -1.87 -2.77 -0.15"}, "cell's_gap_eV": {"r²SCAN": 0.95, "HSE06": 1.93, "DD-PBE0": 2.54, "HISS": 2.89, "HSE06, relaxed": 1.98}, "calculated_static_permittivity_in_the_correction": 17.5, "charges": [{"charge": "+1", "starting_structures": "28", "hydrogen_is": "H on metal", "hydrogen": [{"nearest_O_Å": 2.542, "its_metals": "Sn at 1.81 Å (4 O), In at 2.25 Å (5 O)", "Bader_charge_e": -0.44}], "from_the_chosen_site_Å": 0.38, "film's_change": {"furthest_move": "O by 0.47 Å"}, "atoms_within_3.5_Å_xyz": "H 0.00 0.00 0.00; Sn 0.17 -1.75 -0.44; In -0.78 1.11 1.79; O 1.58 -1.69 1.05; O -2.48 0.69 0.57; O -0.40 1.45 -2.17; In 1.04 2.29 -0.88; O 0.04 -1.44 -2.40; O -0.87 -0.93 2.53; O -0.22 2.91 0.72; O 2.38 1.65 0.91; O -1.59 -2.61 -0.05; O 2.36 0.80 -1.78; In -2.35 1.37 -1.50; In 3.13 -0.27 0.70; O -2.91 -0.60 -1.72", "H's_wavenumbers_cm⁻¹": [1485, 794, 690], "formation_energy_eV": {"r²SCAN": 2.03, "HSE06": 1.94, "DD-PBE0": 2.22, "HISS": 2.54, "HSE06, relaxed": 1.99}, "of_which_the_images'_correction_in_r²SCAN_eV": 0.08, "to_add_for_a_free_energy_eV": {"for its H, against 0.05 bar of H₂": {"100 °C": 0.3, "250 °C": 0.42}, "note": "Those two gases can't be in equilibrium together. In H₂, water sets a far lower potential for O, which wasn't calculated."}}, {"charge": "0", "starting_structures": "4, of which 4 gave electrons to the conduction band", "no_form": "r²SCAN found none here, and the hybrids weren't tried."}, {"charge": "−1", "starting_structures": "90, of which 77 gave electrons to the conduction band and 1 trapped their charge elsewhere in the film", "hydrogen_is": "H on metal", "hydrogen": [{"nearest_O_Å": 2.509, "its_metals": "In at 1.79 Å (5 O), In at 2.04 Å (6 O)", "Bader_charge_e": -0.46}], "trapped_electrons": {"of_the_highest_filled_level": "Sn with 3 O has 25% (and gains 1.00 e)"}, "from_the_chosen_site_Å": 0.61, "film's_change": {"furthest_move": "O by 1.26 Å", "move_over_0.5_Å": "7 O and 1 In", "bonds_broken": "3 In–O and 2 Sn–O", "bonds_made": "4 In–O"}, "atoms_within_3.5_Å_xyz": "H 0.00 0.00 0.00; In -0.89 0.24 1.53; In 0.70 1.59 -1.07; O 2.16 0.83 0.97; O -0.57 0.62 -2.46; O -0.67 2.57 0.38; O -2.65 -0.27 0.26; Sn 0.34 -2.49 -1.00; O 2.23 0.14 -1.80; In 2.70 -1.00 0.07; O -0.80 -1.84 2.08; In -2.51 0.59 -1.76; O 0.15 1.09 3.09", "H's_wavenumbers_cm⁻¹": [1574, 885, 707], "trapped_electrons'_Kohn–Sham_level_eV": {"r²SCAN": -0.27, "HSE06": -0.87, "DD-PBE0": -1.47, "HISS": -1.48, "HSE06, relaxed": -0.93}, "formation_energy_eV": {"r²SCAN": 4.66, "HSE06": 4.34, "DD-PBE0": 4.05, "HISS": 4.36, "HSE06, relaxed": 4.27}, "of_which_the_images'_correction_in_r²SCAN_eV": 0.01, "to_add_for_a_free_energy_eV": {"note": "Those two gases can't be in equilibrium together. In H₂, water sets a far lower potential for O, which wasn't calculated."}}], "level_(+1/−1)_from_the_conduction_edge_eV": {"r²SCAN": 1.31, "HSE06": 1.2, "DD-PBE0": 0.91, "HISS": 0.91, "HSE06, relaxed": 1.14}, "stable_charge_at_the_conduction_edge,_before_any_hop": {"r²SCAN": "+1", "HSE06": "+1", "DD-PBE0": "+1", "HISS": "+1", "HSE06, relaxed": "+1"}, "those_methods_agree_on_it": true, "formation_energy_of_this_site's_vacancy_with_no_H,_before_any_settling_elsewhere,_by_charge_eV": {"+2": {"r²SCAN": 1.39, "HSE06": 1.56, "DD-PBE0": 2.11, "HISS": 2.73, "HSE06, relaxed": 1.61}}, "energy_of_filling_it_from_H₂,_for_each_H,_with_electrons_at_the_conduction_edge_eV": {"from charge +2 to +1": {"r²SCAN": 0.64, "HSE06": 0.38, "DD-PBE0": 0.11, "HISS": -0.18, "HSE06, relaxed": 0.38}}, "notes": ["At charge −1, in r²SCAN, the highest filled level lies over the conduction edge or within 0.3 eV of it, so in a larger cell the band may take its electrons."], "note_on_the_runs": "A run of rough relaxations has up to four, with the time of all and the steps of the longest.", "run_times": ["rough r²SCAN relaxations of a search, in our DFT code, 53 runs (153 atoms): 58 to 1,339 s each on 4 vCPUs (AMD EPYC, AMD EPYC 9755, Intel Xeon).", "relaxations with a learned potential, and not DFT (153 atoms): 6 s on one shared H100.", "r²SCAN relaxation and single point, in our DFT code, 3 runs (153 atoms): 137 to 248 s each on 8 vCPUs (AMD EPYC, AMD EPYC 9755).", "single points in HSE06, DD-PBE0, HISS, with the search for lower states, in our DFT code, 3 runs (153 atoms): 38 to 49 s each on one H100.", "HSE06 relaxation and single point, in our DFT code, 3 runs (153 atoms): 20 to 30 s each on one H100.", "r²SCAN force constants by finite differences, in our DFT code, 3 runs (153 atoms): 144 to 686 s each on 8 vCPUs (AMD EPYC, Intel Xeon).", "the molecule O₂ in each method, in our DFT code (2 atoms): 290 s on 8 vCPUs (AMD EPYC).", "the molecule H₂ in each method, in our DFT code (2 atoms): 97 s on 8 vCPUs (AMD EPYC).", "single points in r²SCAN, HSE06, DD-PBE0, HISS, with the search for lower states, in our DFT code (153 atoms): 130 s on one H100.", "single points in HSE06, with the search for lower states, in our DFT code (153 atoms): 33 s on one H100."]}